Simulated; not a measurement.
{"material": "amorphous Zr₀.₆Be₀.₄O₁.₆ on 4H-SiC", "family": "amorphous insulators on GaN and silicon carbide", "design": {"channel": "4H-SiC", "host": "Zr", "guest": "Be", "share": 0.4, "nitrogen": 0}, "what": "one periodic stack of amorphous Zr₀.₆Be₀.₄O₁.₆ and 4H-SiC(0001), with two interfaces", "formula": "Be16Zr24C120H24O76Si120", "method": "Quenched from the melt with the learned potential PET-MAD, and partly relaxed in r²SCAN with the channel's inner planes held. The barriers use this stack's line-up, HSE06 edges for the channel, and dielectric-dependent PBE0 edges for the vibrating glass. The channel is two mirrored halves, whose backs are capped with hydrogen and face each other across a gap.", "check_against_measurements": {"summary": "Barriers for holes were compared with 18 photoemission values from three groups, mostly of simple oxides on GaN. A change of insulator within one group's values was 0.63 eV off, against 1.03 eV for predicting no change, but among the metal oxides alone it was hardly better than predicting no change. Barriers for electrons failed the same check (1.6 eV off, no better than no change), and oxynitrides, the interface's own dipole and the other properties are unchecked.", "properties": {"barrier for holes": {"bar": "missed, with an error in a change of 0.63 eV, where 0.5 was allowed and predicting no change gives 1.03", "least_change_taken_as_resolved": "0.65 eV"}}, "failed": {"barrier for electrons": "an error in a change of 1.63 eV, against a bar of 0.50 and 1.60 for predicting no change"}}, "known_limit": "Against 12 measured cases on GaN and SiC, ten of this method's conduction edges were within about 0.8 eV, as often high as low. MgO's was about 3 eV too low, and that of an oxide of Al and Ti 1.5 eV too high. So a change in the barrier for electrons between insulators was no better than predicting none.", "caveats": ["By our own rule, a cell is partly crystallised if its cations' strongest Bragg peak is over half a perfect crystal's. Glassy ones have 0.15 to 0.4 of it, and some lie between.", "The hybrid's gaps of these glasses can miss those of real films by about 2 eV either way. Silica's is 9.9 eV against a measured 8.9 (Afanas'ev and Stesmans, 2000), and MgO's barriers on GaN are 2.3 eV for holes and 0.1 for electrons, against a measured 1.2 and 2.8 (Supardan and colleagues, 2019)."], "quench_ps": 14.1, "partly_crystallised": false, "strongest_bragg_peak_of_the_cations": 0.237, "barriers_ev": {"electrons": 0.285, "holes": 2.6}, "r2scan_gap_at_one_k_point_ev": 2.503, "largest_force_left_ev_angstrom": 0.061, "structure_from_learned_potential": {"lattice_angstrom": [[9.228, 5.328, 0.0], [-9.228, 5.328, 0.0], [0.0, 0.0, 44.928]], "sites_fractional": [["Si", 0.0028, 0.506, 0.6084], ["Si", 0.1687, 0.8401, 0.6109], ["Si", 0.9999, 0.0059, 0.6106], ["Si", 0.1669, 0.3371, 0.6091], ["Si", 0.3409, 0.6716, 0.6078], ["Si", 0.3309, 0.1709, 0.6133], ["Si", 0.5002, 0.5025, 0.6114], ["Si", 0.6738, 0.8436, 0.6124], ["Si", 0.5034, 0.0063, 0.6108], ["Si", 0.6731, 0.3359, 0.6101], ["Si", 0.8335, 0.6681, 0.6107], ["Si", 0.8356, 0.1697, 0.6083], ["C", 0.1709, 0.6739, 0.596], ["C", 0.3346, 0.0057, 0.5977], ["C", 0.1676, 0.1693, 0.5963], ["C", 0.3355, 0.5019, 0.5952], ["C", 0.5061, 0.8408, 0.5964], ["C", 0.5017, 0.3346, 0.5982], ["C", 0.6672, 0.671, 0.5978], ["C", 0.837, 0.0044, 0.5951], ["C", 0.6686, 0.1695, 0.5953], ["C", 0.8351, 0.5037, 0.5953], ["C", 0.0012, 0.8377, 0.5973], ["C", 0.0013, 0.3382, 0.5955], ["Si", 0.1673, 0.6684, 0.5539], ["Si", 0.3334, 0.0013, 0.5548], ["Si", 0.1669, 0.1668, 0.5543], ["Si", 0.334, 0.5001, 0.5537], ["Si", 0.5019, 0.8352, 0.5543], ["Si", 0.4998, 0.3331, 0.555], ["Si", 0.6664, 0.6675, 0.555], ["Si", 0.8339, 0.0002, 0.5538], ["Si", 0.6666, 0.1669, 0.5538], ["Si", 0.8331, 0.5004, 0.5538], ["Si", 0.0002, 0.8342, 0.5545], ["Si", 0.0001, 0.334, 0.5537], ["C", 0.1667, 0.5, 0.54], ["C", 0.3333, 0.8333, 0.54], ["C", 0.1667, 1.0, 0.54], ["C", 0.3333, 0.3333, 0.54], ["C", 0.5, 0.6667, 0.54], ["C", 0.5, 0.1667, 0.54], ["C", 0.6667, 0.5, 0.54], ["C", 0.8333, 0.8333, 0.54], ["C", 0.6667, 1.0, 0.54], ["C", 0.8333, 0.3333, 0.54], ["C", 0.0, 0.6667, 0.54], ["C", 0.0, 0.1667, 0.54], ["Si", 0.1667, 0.5, 0.4979], ["Si", 0.3333, 0.8333, 0.4979], ["Si", 0.1667, 1.0, 0.4979], ["Si", 0.3333, 0.3333, 0.4979], ["Si", 0.5, 0.6667, 0.4979], ["Si", 0.5, 0.1667, 0.4979], ["Si", 0.6667, 0.5, 0.4979], ["Si", 0.8333, 0.8333, 0.4979], ["Si", 0.6667, 1.0, 0.4979], ["Si", 0.8333, 0.3333, 0.4979], ["Si", 0.0, 0.6667, 0.4979], ["Si", 0.0, 0.1667, 0.4979], ["C", 0.1667, 0.6667, 0.4838], ["C", 0.3333, 0.0, 0.4838], ["C", 0.1667, 0.1667, 0.4838], ["C", 0.3333, 0.5, 0.4838], ["C", 0.5, 0.8333, 0.4838], ["C", 0.5, 0.3333, 0.4838], ["C", 0.6667, 0.6667, 0.4838], ["C", 0.8333, 0.0, 0.4838], ["C", 0.6667, 0.1667, 0.4838], ["C", 0.8333, 0.5, 0.4838], ["C", 0.0, 0.8333, 0.4838], ["C", 0.0, 0.3333, 0.4838], ["Si", 0.1667, 0.6667, 0.4418], ["Si", 0.3333, 0.0, 0.4418], ["Si", 0.1667, 0.1667, 0.4418], ["Si", 0.3333, 0.5, 0.4418], ["Si", 0.5, 0.8333, 0.4418], ["Si", 0.5, 0.3333, 0.4418], ["Si", 0.6667, 0.6667, 0.4418], ["Si", 0.8333, 0.0, 0.4418], ["Si", 0.6667, 0.1667, 0.4418], ["Si", 0.8333, 0.5, 0.4418], ["Si", 0.0, 0.8333, 0.4418], ["Si", 0.0, 0.3333, 0.4418], ["C", 1.0, 0.5, 0.4279], ["C", 0.1667, 0.8333, 0.4279], ["C", 0.0, 0.0, 0.4279], ["C", 0.1667, 0.3333, 0.4279], ["C", 0.3333, 0.6667, 0.4279], ["C", 0.3333, 0.1667, 0.4279], ["C", 0.5, 0.5, 0.4279], ["C", 0.6667, 0.8333, 0.4279], ["C", 0.5, 1.0, 0.4279], ["C", 0.6667, 0.3333, 0.4279], ["C", 0.8333, 0.6667, 0.4279], ["C", 0.8333, 0.1667, 0.4279], ["Si", 1.0, 0.5, 0.3858], ["Si", 0.1667, 0.8333, 0.3858], ["Si", 0.0, 0.0, 0.3858], ["Si", 0.1667, 0.3333, 0.3858], ["Si", 0.3333, 0.6667, 0.3858], ["Si", 0.3333, 0.1667, 0.3858], ["Si", 0.5, 0.5, 0.3858], ["Si", 0.6667, 0.8333, 0.3858], ["Si", 0.5, 1.0, 0.3858], ["Si", 0.6667, 0.3333, 0.3858], ["Si", 0.8333, 0.6667, 0.3858], ["Si", 0.8333, 0.1667, 0.3858], ["C", 0.1667, 0.6667, 0.3718], ["C", 0.3333, 0.0, 0.3718], ["C", 0.1667, 0.1667, 0.3718], ["C", 0.3333, 0.5, 0.3718], ["C", 0.5, 0.8333, 0.3718], ["C", 0.5, 0.3333, 0.3718], ["C", 0.6667, 0.6667, 0.3718], ["C", 0.8333, 0.0, 0.3718], ["C", 0.6667, 0.1667, 0.3718], ["C", 0.8333, 0.5, 0.3718], ["C", 0.0, 0.8333, 0.3718], ["C", 0.0, 0.3333, 0.3718], ["H", 0.1667, 0.6667, 0.3479], ["H", 0.3333, 0.0, 0.3479], ["H", 0.1667, 0.1667, 0.3479], ["H", 0.3333, 0.5, 0.3479], ["H", 0.5, 0.8333, 0.3479], ["H", 0.5, 0.3333, 0.3479], ["H", 0.6667, 0.6667, 0.3479], ["H", 0.8333, 0.0, 0.3479], ["H", 0.6667, 0.1667, 0.3479], ["H", 0.8333, 0.5, 0.3479], ["H", 0.0, 0.8333, 0.3479], ["H", 0.0, 0.3333, 0.3479], ["Si", 0.0009, 0.4975, 0.0005], ["Si", 0.1669, 0.8271, 0.9973], ["Si", 0.9973, 0.0016, 0.9995], ["Si", 0.16, 0.3317, 0.9979], ["Si", 0.3326, 0.6649, 0.9996], ["Si", 0.3284, 0.1638, 0.0005], ["Si", 0.4998, 0.5021, 0.9989], ["Si", 0.6661, 0.8334, 0.0], ["Si", 0.5006, 0.0056, 0.0006], ["Si", 0.6648, 0.3331, 0.0017], ["Si", 0.8349, 0.6712, 0.0], ["Si", 0.8331, 0.1707, 0.0016], ["C", 0.1668, 0.6651, 0.0139], ["C", 0.3294, 0.9963, 0.0134], ["C", 0.1639, 0.1675, 0.0134], ["C", 0.3317, 0.4982, 0.0128], ["C", 0.4987, 0.8341, 0.013], ["C", 0.4975, 0.3337, 0.0136], ["C", 0.6665, 0.6672, 0.0142], ["C", 0.8308, 0.0008, 0.014], ["C", 0.6663, 0.1685, 0.0157], ["C", 0.8338, 0.502, 0.0133], ["C", 0.0035, 0.8354, 0.0127], ["C", 0.999, 0.3334, 0.0153], ["Si", 0.1669, 0.6667, 0.0558], ["Si", 0.3319, 0.9986, 0.0556], ["Si", 0.1659, 0.1671, 0.0556], ["Si", 0.3327, 0.4993, 0.0554], ["Si", 0.4997, 0.8333, 0.0556], ["Si", 0.4993, 0.3336, 0.0559], ["Si", 0.6666, 0.6667, 0.056], ["Si", 0.8329, 0.0, 0.056], ["Si", 0.6667, 0.167, 0.0568], ["Si", 0.8336, 0.5005, 0.0559], ["Si", 0.0013, 0.8339, 0.0554], ["Si", 0.0002, 0.3335, 0.0564], ["C", 0.1667, 0.5, 0.0699], ["C", 0.3333, 0.8333, 0.0699], ["C", 0.1667, 1.0, 0.0699], ["C", 0.3333, 0.3333, 0.0699], ["C", 0.5, 0.6667, 0.0699], ["C", 0.5, 0.1667, 0.0699], ["C", 0.6667, 0.5, 0.0699], ["C", 0.8333, 0.8333, 0.0699], ["C", 0.6667, 1.0, 0.0699], ["C", 0.8333, 0.3333, 0.0699], ["C", 0.0, 0.6667, 0.0699], ["C", 0.0, 0.1667, 0.0699], ["Si", 0.1667, 0.5, 0.1121], ["Si", 0.3333, 0.8333, 0.1121], ["Si", 0.1667, 1.0, 0.1121], ["Si", 0.3333, 0.3333, 0.1121], ["Si", 0.5, 0.6667, 0.1121], ["Si", 0.5, 0.1667, 0.1121], ["Si", 0.6667, 0.5, 0.1121], ["Si", 0.8333, 0.8333, 0.1121], ["Si", 0.6667, 1.0, 0.1121], ["Si", 0.8333, 0.3333, 0.1121], ["Si", 0.0, 0.6667, 0.1121], ["Si", 0.0, 0.1667, 0.1121], ["C", 0.1667, 0.6667, 0.1261], ["C", 0.3333, 0.0, 0.1261], ["C", 0.1667, 0.1667, 0.1261], ["C", 0.3333, 0.5, 0.1261], ["C", 0.5, 0.8333, 0.1261], ["C", 0.5, 0.3333, 0.1261], ["C", 0.6667, 0.6667, 0.1261], ["C", 0.8333, 0.0, 0.1261], ["C", 0.6667, 0.1667, 0.1261], ["C", 0.8333, 0.5, 0.1261], ["C", 0.0, 0.8333, 0.1261], ["C", 0.0, 0.3333, 0.1261], ["Si", 0.1667, 0.6667, 0.1681], ["Si", 0.3333, 0.0, 0.1681], ["Si", 0.1667, 0.1667, 0.1681], ["Si", 0.3333, 0.5, 0.1681], ["Si", 0.5, 0.8333, 0.1681], ["Si", 0.5, 0.3333, 0.1681], ["Si", 0.6667, 0.6667, 0.1681], ["Si", 0.8333, 0.0, 0.1681], ["Si", 0.6667, 0.1667, 0.1681], ["Si", 0.8333, 0.5, 0.1681], ["Si", 0.0, 0.8333, 0.1681], ["Si", 0.0, 0.3333, 0.1681], ["C", 1.0, 0.5, 0.182], ["C", 0.1667, 0.8333, 0.182], ["C", 0.0, 0.0, 0.182], ["C", 0.1667, 0.3333, 0.182], ["C", 0.3333, 0.6667, 0.182], ["C", 0.3333, 0.1667, 0.182], ["C", 0.5, 0.5, 0.182], ["C", 0.6667, 0.8333, 0.182], ["C", 0.5, 1.0, 0.182], ["C", 0.6667, 0.3333, 0.182], ["C", 0.8333, 0.6667, 0.182], ["C", 0.8333, 0.1667, 0.182], ["Si", 1.0, 0.5, 0.2242], ["Si", 0.1667, 0.8333, 0.2242], ["Si", 0.0, 0.0, 0.2242], ["Si", 0.1667, 0.3333, 0.2242], ["Si", 0.3333, 0.6667, 0.2242], ["Si", 0.3333, 0.1667, 0.2242], ["Si", 0.5, 0.5, 0.2242], ["Si", 0.6667, 0.8333, 0.2242], ["Si", 0.5, 1.0, 0.2242], ["Si", 0.6667, 0.3333, 0.2242], ["Si", 0.8333, 0.6667, 0.2242], ["Si", 0.8333, 0.1667, 0.2242], ["C", 0.1667, 0.6667, 0.2382], ["C", 0.3333, 0.0, 0.2382], ["C", 0.1667, 0.1667, 0.2382], ["C", 0.3333, 0.5, 0.2382], ["C", 0.5, 0.8333, 0.2382], ["C", 0.5, 0.3333, 0.2382], ["C", 0.6667, 0.6667, 0.2382], ["C", 0.8333, 0.0, 0.2382], ["C", 0.6667, 0.1667, 0.2382], ["C", 0.8333, 0.5, 0.2382], ["C", 0.0, 0.8333, 0.2382], ["C", 0.0, 0.3333, 0.2382], ["H", 0.1667, 0.6667, 0.262], ["H", 0.3333, 0.0, 0.262], ["H", 0.1667, 0.1667, 0.262], ["H", 0.3333, 0.5, 0.262], ["H", 0.5, 0.8333, 0.262], ["H", 0.5, 0.3333, 0.262], ["H", 0.6667, 0.6667, 0.262], ["H", 0.8333, 0.0, 0.262], ["H", 0.6667, 0.1667, 0.262], ["H", 0.8333, 0.5, 0.262], ["H", 0.0, 0.8333, 0.262], ["H", 0.0, 0.3333, 0.262], ["Be", 0.9887, 0.3258, 0.9497], ["Zr", 0.9424, 0.1445, 0.7332], ["O", 0.6634, 0.8244, 0.9633], ["Zr", 0.3164, 0.3838, 0.6755], ["O", 0.3026, 0.4866, 0.7512], ["Zr", 0.491, 0.6695, 0.9316], ["O", 0.7491, 0.573, 0.7089], ["O", 0.8059, 0.4679, 0.9045], ["Zr", 0.1335, 0.0002, 0.6802], ["Zr", 0.1131, 0.0601, 0.7941], ["O", 0.5485, 0.0129, 0.7084], ["O", 0.8897, 0.7512, 0.8614], ["O", 0.0166, 0.8679, 0.9147], ["O", 0.4529, 0.3665, 0.7116], ["O", 0.6286, 0.5551, 0.8302], ["O", 0.6307, 0.3739, 0.7502], ["Be", 0.5506, 0.3627, 0.882], ["O", 0.8343, 0.1591, 0.6449], ["O", 0.3039, 0.0418, 0.7136], ["O", 0.9652, 0.3203, 0.9136], ["Be", 0.2893, 0.2587, 0.8843], ["O", 0.6206, 0.2783, 0.7972], ["O", 0.6459, 0.6601, 0.7553], ["O", 0.3995, 0.4417, 0.8012], ["Zr", 0.7061, 0.5052, 0.9355], ["O", 0.0054, 0.3688, 0.742], ["O", 0.1544, 0.8599, 0.8679], ["O", 0.3691, 0.5585, 0.8939], ["O", 0.1705, 0.1869, 0.7053], ["O", 0.3945, 0.9535, 0.9096], ["Zr", 0.8216, 0.3602, 0.7641], ["O", 0.9387, 0.9791, 0.7539], ["Zr", 0.1329, 0.4318, 0.8866], ["Zr", 0.4312, 0.1433, 0.9304], ["Be", 0.9767, 0.478, 0.8301], ["O", 0.0172, 0.494, 0.9639], ["O", 0.6644, 0.326, 0.9646], ["O", 0.2518, 0.5186, 0.8376], ["O", 0.347, 0.2067, 0.759], ["O", 0.4255, 0.3741, 0.8657], ["Be", 0.3173, 0.0365, 0.7527], ["O", 0.8307, 0.1948, 0.9651], ["O", 0.1704, 0.844, 0.6492], ["O", 0.9906, 0.0099, 0.6482], ["O", 0.5872, 0.8597, 0.9094], ["Zr", 0.0744, 0.7144, 0.787], ["O", 0.5108, 0.5176, 0.9624], ["Be", 0.3217, 0.2042, 0.7222], ["O", 0.615, 0.2981, 0.8611], ["Zr", 0.1997, 0.442, 0.7929], ["O", 0.8354, 0.6786, 0.9633], ["O", 0.2074, 0.6371, 0.7752], ["O", 0.093, 0.2324, 0.7838], ["O", 0.8365, 0.6542, 0.6466], ["Zr", 0.7883, 0.7657, 0.828], ["O", 0.7135, 0.3199, 0.7011], ["O", 0.1666, 0.3368, 0.6452], ["Zr", 0.175, 0.569, 0.7298], ["Zr", 0.6773, 0.1448, 0.6751], ["Zr", 0.1827, 0.8229, 0.9108], ["O", 0.9064, 0.7712, 0.7907], ["O", 0.7001, 0.3343, 0.6465], ["Zr", 0.477, 0.4648, 0.7566], ["O", 0.5144, 0.0262, 0.6471], ["O", 0.5187, 0.3477, 0.9151], ["O", 0.7573, 0.1487, 0.7516], ["O", 0.0265, 0.568, 0.6989], ["O", 0.8384, 0.0776, 0.6951], ["O", 0.4733, 0.0621, 0.7587], ["O", 0.3057, 0.1675, 0.6501], ["O", 0.7012, 0.8767, 0.6476], ["O", 0.8599, 0.9673, 0.8922], ["Be", 0.3823, 0.9474, 0.7099], ["O", 0.1426, 0.2468, 0.8784], ["Be", 0.5949, 0.0634, 0.7408], ["O", 0.6261, 0.7881, 0.8509], ["O", 0.6716, 0.6622, 0.9161], ["Be", 0.6934, 0.9218, 0.8789], ["Be", 0.0209, 0.7366, 0.8541], ["O", 0.2923, 0.1495, 0.8201], ["Zr", 0.8538, 0.7414, 0.7408], ["O", 0.2673, 0.1165, 0.8984], ["Be", 0.6799, 0.1741, 0.9538], ["Zr", 0.1988, 0.6777, 0.6685], ["Zr", 0.053, 0.9993, 0.8762], ["Be", 0.5195, 0.2223, 0.7671], ["O", 0.2581, 0.5221, 0.6942], ["O", 0.1597, 0.6254, 0.9135], ["O", 0.6416, 0.164, 0.92], ["Zr", 0.7807, 0.2781, 0.8849], ["O", 0.5221, 0.0425, 0.9651], ["O", 0.4808, 0.4891, 0.6477], ["O", 0.1287, 0.3263, 0.9626], ["O", 0.281, 0.7809, 0.709], ["O", 0.9359, 0.5959, 0.7547], ["Zr", 0.8392, 0.8657, 0.9326], ["Be", 0.5665, 0.9985, 0.9032], ["Zr", 0.4561, 0.5752, 0.8506], ["O", 0.9849, 0.8533, 0.7057], ["O", 0.9738, 0.995, 0.9638], ["Zr", 0.8406, 0.5142, 0.6755], ["O", 0.1832, 0.923, 0.773], ["O", 0.9667, 0.3981, 0.8588], ["Zr", 0.497, 0.3117, 0.8248], ["O", 0.3232, 0.1536, 0.9644], ["O", 0.6786, 0.0622, 0.8741], ["O", 0.0272, 0.6411, 0.8298], ["O", 0.0111, 0.5219, 0.645], ["O", 0.1706, 0.7951, 0.9605], ["Be", 0.8407, 0.0148, 0.6604], ["O", 0.3263, 0.6591, 0.9622], ["Be", 0.6311, 0.4022, 0.7156], ["O", 0.9861, 0.9905, 0.8311], ["O", 0.9608, 0.4155, 0.7989], ["O", 0.3464, 0.674, 0.6439], ["Be", 0.1621, 0.6282, 0.9502]]}, "structure_after_r2scan": {"lattice_angstrom": [[9.228, 5.328, 0.0], [-9.228, 5.328, 0.0], [0.0, 0.0, 44.928]], "sites_fractional": [["Si", 0.0023, 0.5024, 0.608], ["Si", 0.1689, 0.836, 0.6106], ["Si", 0.9999, 0.0019, 0.6101], ["Si", 0.1666, 0.334, 0.6088], ["Si", 0.3413, 0.6691, 0.6076], ["Si", 0.3304, 0.1676, 0.6127], ["Si", 0.4997, 0.4993, 0.6111], ["Si", 0.6728, 0.8401, 0.6121], ["Si", 0.5028, 0.0031, 0.6102], ["Si", 0.6726, 0.3326, 0.6098], ["Si", 0.833, 0.6643, 0.6108], ["Si", 0.8359, 0.1665, 0.6081], ["C", 0.1709, 0.6706, 0.5959], ["C", 0.3341, 0.0026, 0.5975], ["C", 0.1671, 0.1666, 0.5961], ["C", 0.3353, 0.4996, 0.5952], ["C", 0.5057, 0.8381, 0.5961], ["C", 0.5017, 0.332, 0.598], ["C", 0.6671, 0.6681, 0.5979], ["C", 0.8369, 0.0013, 0.595], ["C", 0.6688, 0.1667, 0.5952], ["C", 0.8348, 0.5008, 0.5952], ["C", 0.001, 0.834, 0.5974], ["C", 0.0011, 0.3352, 0.5954], ["Si", 0.1673, 0.6679, 0.5538], ["Si", 0.3333, 0.0007, 0.5546], ["Si", 0.1667, 0.1663, 0.5541], ["Si", 0.334, 0.4997, 0.5537], ["Si", 0.5019, 0.8347, 0.5541], ["Si", 0.4999, 0.3326, 0.5549], ["Si", 0.6664, 0.6669, 0.5549], ["Si", 0.8338, 0.9998, 0.5537], ["Si", 0.6668, 0.1664, 0.5537], ["Si", 0.833, 0.4999, 0.5537], ["Si", 0.0001, 0.8334, 0.5545], ["Si", 0.9999, 0.3334, 0.5535], ["C", 0.1667, 0.5, 0.54], ["C", 0.3333, 0.8333, 0.54], ["C", 0.1667, 1.0, 0.54], ["C", 0.3333, 0.3333, 0.54], ["C", 0.5, 0.6667, 0.54], ["C", 0.5, 0.1667, 0.54], ["C", 0.6667, 0.5, 0.54], ["C", 0.8333, 0.8333, 0.54], ["C", 0.6667, 1.0, 0.54], ["C", 0.8333, 0.3333, 0.54], ["C", 0.0, 0.6667, 0.54], ["C", 0.0, 0.1667, 0.54], ["Si", 0.1667, 0.5, 0.4979], ["Si", 0.3333, 0.8333, 0.4979], ["Si", 0.1667, 1.0, 0.4979], ["Si", 0.3333, 0.3333, 0.4979], ["Si", 0.5, 0.6667, 0.4979], ["Si", 0.5, 0.1667, 0.4979], ["Si", 0.6667, 0.5, 0.4979], ["Si", 0.8333, 0.8333, 0.4979], ["Si", 0.6667, 1.0, 0.4979], ["Si", 0.8333, 0.3333, 0.4979], ["Si", 0.0, 0.6667, 0.4979], ["Si", 0.0, 0.1667, 0.4979], ["C", 0.1667, 0.6667, 0.4838], ["C", 0.3333, 0.0, 0.4838], ["C", 0.1667, 0.1667, 0.4838], ["C", 0.3333, 0.5, 0.4838], ["C", 0.5, 0.8333, 0.4838], ["C", 0.5, 0.3333, 0.4838], ["C", 0.6667, 0.6667, 0.4838], ["C", 0.8333, 0.0, 0.4838], ["C", 0.6667, 0.1667, 0.4838], ["C", 0.8333, 0.5, 0.4838], ["C", 0.0, 0.8333, 0.4838], ["C", 0.0, 0.3333, 0.4838], ["Si", 0.1667, 0.6667, 0.4418], ["Si", 0.3333, 0.0, 0.4418], ["Si", 0.1667, 0.1667, 0.4418], ["Si", 0.3333, 0.5, 0.4418], ["Si", 0.5, 0.8333, 0.4418], ["Si", 0.5, 0.3333, 0.4418], ["Si", 0.6667, 0.6667, 0.4418], ["Si", 0.8333, 0.0, 0.4418], ["Si", 0.6667, 0.1667, 0.4418], ["Si", 0.8333, 0.5, 0.4418], ["Si", 0.0, 0.8333, 0.4418], ["Si", 0.0, 0.3333, 0.4418], ["C", 1.0, 0.5, 0.4279], ["C", 0.1667, 0.8333, 0.4279], ["C", 0.0, 0.0, 0.4279], ["C", 0.1667, 0.3333, 0.4279], ["C", 0.3333, 0.6667, 0.4279], ["C", 0.3333, 0.1667, 0.4279], ["C", 0.5, 0.5, 0.4279], ["C", 0.6667, 0.8333, 0.4279], ["C", 0.5, 1.0, 0.4279], ["C", 0.6667, 0.3333, 0.4279], ["C", 0.8333, 0.6667, 0.4279], ["C", 0.8333, 0.1667, 0.4279], ["Si", 1.0, 0.5, 0.3858], ["Si", 0.1667, 0.8333, 0.3858], ["Si", 0.0, 0.0, 0.3858], ["Si", 0.1667, 0.3333, 0.3858], ["Si", 0.3333, 0.6667, 0.3858], ["Si", 0.3333, 0.1667, 0.3858], ["Si", 0.5, 0.5, 0.3858], ["Si", 0.6667, 0.8333, 0.3858], ["Si", 0.5, 1.0, 0.3858], ["Si", 0.6667, 0.3333, 0.3858], ["Si", 0.8333, 0.6667, 0.3858], ["Si", 0.8333, 0.1667, 0.3858], ["C", 0.1667, 0.6667, 0.3718], ["C", 0.3333, 0.0, 0.3718], ["C", 0.1667, 0.1667, 0.3718], ["C", 0.3333, 0.5, 0.3718], ["C", 0.5, 0.8333, 0.3718], ["C", 0.5, 0.3333, 0.3718], ["C", 0.6667, 0.6667, 0.3718], ["C", 0.8333, 0.0, 0.3718], ["C", 0.6667, 0.1667, 0.3718], ["C", 0.8333, 0.5, 0.3718], ["C", 0.0, 0.8333, 0.3718], ["C", 0.0, 0.3333, 0.3718], ["H", 0.1667, 0.6667, 0.3479], ["H", 0.3333, 0.0, 0.3479], ["H", 0.1667, 0.1667, 0.3479], ["H", 0.3333, 0.5, 0.3479], ["H", 0.5, 0.8333, 0.3479], ["H", 0.5, 0.3333, 0.3479], ["H", 0.6667, 0.6667, 0.3479], ["H", 0.8333, 0.0, 0.3479], ["H", 0.6667, 0.1667, 0.3479], ["H", 0.8333, 0.5, 0.3479], ["H", 0.0, 0.8333, 0.3479], ["H", 0.0, 0.3333, 0.3479], ["Si", 0.9989, 0.4956, 0.0008], ["Si", 0.1654, 0.8256, 0.9974], ["Si", 0.9956, 0.9991, 0.9993], ["Si", 0.1586, 0.3296, 0.9981], ["Si", 0.3308, 0.663, 0.0], ["Si", 0.3271, 0.1619, 0.0003], ["Si", 0.498, 0.4996, 0.9993], ["Si", 0.6642, 0.831, 0.0002], ["Si", 0.4991, 0.0033, 0.0008], ["Si", 0.6631, 0.3308, 0.0016], ["Si", 0.8327, 0.6682, 0.9999], ["Si", 0.8313, 0.1683, 0.002], ["C", 0.1652, 0.6636, 0.014], ["C", 0.3283, 0.9949, 0.0134], ["C", 0.1626, 0.1654, 0.0131], ["C", 0.3301, 0.4964, 0.0129], ["C", 0.4974, 0.8326, 0.013], ["C", 0.4961, 0.3316, 0.0135], ["C", 0.6654, 0.6654, 0.0141], ["C", 0.8297, 0.9989, 0.0139], ["C", 0.6647, 0.1666, 0.0157], ["C", 0.8321, 0.4999, 0.0132], ["C", 0.0015, 0.8331, 0.0124], ["C", 0.9977, 0.3316, 0.0154], ["Si", 0.1666, 0.6664, 0.0559], ["Si", 0.3316, 0.9982, 0.0557], ["Si", 0.1656, 0.1666, 0.0555], ["Si", 0.3324, 0.4988, 0.0554], ["Si", 0.4995, 0.8331, 0.0557], ["Si", 0.4991, 0.3332, 0.0559], ["Si", 0.6664, 0.6664, 0.056], ["Si", 0.8327, 0.9997, 0.056], ["Si", 0.6664, 0.1667, 0.0568], ["Si", 0.8332, 0.5, 0.0559], ["Si", 0.001, 0.8335, 0.0553], ["Si", 1.0, 0.3331, 0.0565], ["C", 0.1667, 0.5, 0.0699], ["C", 0.3333, 0.8333, 0.0699], ["C", 0.1667, 1.0, 0.0699], ["C", 0.3333, 0.3333, 0.0699], ["C", 0.5, 0.6667, 0.0699], ["C", 0.5, 0.1667, 0.0699], ["C", 0.6667, 0.5, 0.0699], ["C", 0.8333, 0.8333, 0.0699], ["C", 0.6667, 1.0, 0.0699], ["C", 0.8333, 0.3333, 0.0699], ["C", 0.0, 0.6667, 0.0699], ["C", 0.0, 0.1667, 0.0699], ["Si", 0.1667, 0.5, 0.1121], ["Si", 0.3333, 0.8333, 0.1121], ["Si", 0.1667, 1.0, 0.1121], ["Si", 0.3333, 0.3333, 0.1121], ["Si", 0.5, 0.6667, 0.1121], ["Si", 0.5, 0.1667, 0.1121], ["Si", 0.6667, 0.5, 0.1121], ["Si", 0.8333, 0.8333, 0.1121], ["Si", 0.6667, 1.0, 0.1121], ["Si", 0.8333, 0.3333, 0.1121], ["Si", 0.0, 0.6667, 0.1121], ["Si", 0.0, 0.1667, 0.1121], ["C", 0.1667, 0.6667, 0.1261], ["C", 0.3333, 0.0, 0.1261], ["C", 0.1667, 0.1667, 0.1261], ["C", 0.3333, 0.5, 0.1261], ["C", 0.5, 0.8333, 0.1261], ["C", 0.5, 0.3333, 0.1261], ["C", 0.6667, 0.6667, 0.1261], ["C", 0.8333, 0.0, 0.1261], ["C", 0.6667, 0.1667, 0.1261], ["C", 0.8333, 0.5, 0.1261], ["C", 0.0, 0.8333, 0.1261], ["C", 0.0, 0.3333, 0.1261], ["Si", 0.1667, 0.6667, 0.1681], ["Si", 0.3333, 0.0, 0.1681], ["Si", 0.1667, 0.1667, 0.1681], ["Si", 0.3333, 0.5, 0.1681], ["Si", 0.5, 0.8333, 0.1681], ["Si", 0.5, 0.3333, 0.1681], ["Si", 0.6667, 0.6667, 0.1681], ["Si", 0.8333, 0.0, 0.1681], ["Si", 0.6667, 0.1667, 0.1681], ["Si", 0.8333, 0.5, 0.1681], ["Si", 0.0, 0.8333, 0.1681], ["Si", 0.0, 0.3333, 0.1681], ["C", 1.0, 0.5, 0.182], ["C", 0.1667, 0.8333, 0.182], ["C", 0.0, 0.0, 0.182], ["C", 0.1667, 0.3333, 0.182], ["C", 0.3333, 0.6667, 0.182], ["C", 0.3333, 0.1667, 0.182], ["C", 0.5, 0.5, 0.182], ["C", 0.6667, 0.8333, 0.182], ["C", 0.5, 1.0, 0.182], ["C", 0.6667, 0.3333, 0.182], ["C", 0.8333, 0.6667, 0.182], ["C", 0.8333, 0.1667, 0.182], ["Si", 1.0, 0.5, 0.2242], ["Si", 0.1667, 0.8333, 0.2242], ["Si", 0.0, 0.0, 0.2242], ["Si", 0.1667, 0.3333, 0.2242], ["Si", 0.3333, 0.6667, 0.2242], ["Si", 0.3333, 0.1667, 0.2242], ["Si", 0.5, 0.5, 0.2242], ["Si", 0.6667, 0.8333, 0.2242], ["Si", 0.5, 1.0, 0.2242], ["Si", 0.6667, 0.3333, 0.2242], ["Si", 0.8333, 0.6667, 0.2242], ["Si", 0.8333, 0.1667, 0.2242], ["C", 0.1667, 0.6667, 0.2382], ["C", 0.3333, 0.0, 0.2382], ["C", 0.1667, 0.1667, 0.2382], ["C", 0.3333, 0.5, 0.2382], ["C", 0.5, 0.8333, 0.2382], ["C", 0.5, 0.3333, 0.2382], ["C", 0.6667, 0.6667, 0.2382], ["C", 0.8333, 0.0, 0.2382], ["C", 0.6667, 0.1667, 0.2382], ["C", 0.8333, 0.5, 0.2382], ["C", 0.0, 0.8333, 0.2382], ["C", 0.0, 0.3333, 0.2382], ["H", 0.1667, 0.6667, 0.262], ["H", 0.3333, 0.0, 0.262], ["H", 0.1667, 0.1667, 0.262], ["H", 0.3333, 0.5, 0.262], ["H", 0.5, 0.8333, 0.262], ["H", 0.5, 0.3333, 0.262], ["H", 0.6667, 0.6667, 0.262], ["H", 0.8333, 0.0, 0.262], ["H", 0.6667, 0.1667, 0.262], ["H", 0.8333, 0.5, 0.262], ["H", 0.0, 0.8333, 0.262], ["H", 0.0, 0.3333, 0.262], ["Be", 0.9846, 0.3217, 0.951], ["Zr", 0.9444, 0.127, 0.7327], ["O", 0.6598, 0.8197, 0.9634], ["Zr", 0.3155, 0.3636, 0.6741], ["O", 0.3057, 0.4682, 0.7498], ["Zr", 0.4859, 0.6623, 0.9331], ["O", 0.7443, 0.5526, 0.7091], ["O", 0.799, 0.4577, 0.9039], ["Zr", 0.1288, 0.9808, 0.6794], ["Zr", 0.0848, 0.0206, 0.7935], ["O", 0.552, 0.9974, 0.7075], ["O", 0.8807, 0.7265, 0.8602], ["O", 0.0084, 0.8556, 0.9141], ["O", 0.4547, 0.3427, 0.7104], ["O", 0.6061, 0.5417, 0.8311], ["O", 0.6324, 0.3452, 0.7496], ["Be", 0.5377, 0.3463, 0.8814], ["O", 0.8372, 0.1541, 0.6447], ["O", 0.3021, 0.0204, 0.7118], ["O", 0.9564, 0.3102, 0.9152], ["Be", 0.2791, 0.2435, 0.8858], ["O", 0.5884, 0.2496, 0.7981], ["O", 0.6481, 0.635, 0.7573], ["O", 0.3894, 0.3956, 0.7965], ["Zr", 0.7012, 0.4978, 0.9349], ["O", 0.0045, 0.352, 0.7409], ["O", 0.1461, 0.846, 0.8674], ["O", 0.3571, 0.5432, 0.8961], ["O", 0.1691, 0.1664, 0.7053], ["O", 0.3915, 0.9456, 0.9093], ["Zr", 0.8243, 0.3407, 0.7626], ["O", 0.9289, 0.9526, 0.7525], ["Zr", 0.1203, 0.4138, 0.8892], ["Zr", 0.4284, 0.1344, 0.931], ["Be", 0.9771, 0.459, 0.8298], ["O", 0.015, 0.4912, 0.9642], ["O", 0.6614, 0.3214, 0.9643], ["O", 0.2651, 0.5057, 0.8339], ["O", 0.348, 0.1816, 0.7569], ["O", 0.4108, 0.3565, 0.8662], ["Be", 0.3135, 0.0135, 0.7521], ["O", 0.828, 0.1918, 0.9655], ["O", 0.1708, 0.8358, 0.649], ["O", 0.9901, 0.0009, 0.6478], ["O", 0.5802, 0.8487, 0.9093], ["Zr", 0.0761, 0.6952, 0.7871], ["O", 0.5073, 0.5122, 0.9626], ["Be", 0.3213, 0.1807, 0.721], ["O", 0.6031, 0.2823, 0.8609], ["Zr", 0.201, 0.4159, 0.7908], ["O", 0.8306, 0.6716, 0.9629], ["O", 0.2015, 0.6115, 0.7743], ["O", 0.0842, 0.2044, 0.7809], ["O", 0.836, 0.647, 0.6468], ["Zr", 0.7774, 0.7465, 0.8281], ["O", 0.721, 0.306, 0.7004], ["O", 0.1664, 0.3321, 0.6449], ["Zr", 0.1788, 0.5523, 0.7284], ["Zr", 0.6772, 0.1312, 0.6741], ["Zr", 0.1785, 0.8163, 0.9106], ["O", 0.9169, 0.7678, 0.7924], ["O", 0.699, 0.3285, 0.6462], ["Zr", 0.4775, 0.4385, 0.7548], ["O", 0.5121, 0.0199, 0.6466], ["O", 0.5133, 0.3372, 0.9148], ["O", 0.7572, 0.1284, 0.7513], ["O", 0.0265, 0.5553, 0.6991], ["O", 0.8429, 0.0643, 0.6945], ["O", 0.4692, 0.0345, 0.7576], ["O", 0.3043, 0.1636, 0.6496], ["O", 0.6993, 0.8724, 0.6474], ["O", 0.8538, 0.9548, 0.8921], ["Be", 0.3855, 0.9314, 0.7097], ["O", 0.1319, 0.2308, 0.8799], ["Be", 0.5955, 0.0421, 0.7402], ["O", 0.6268, 0.7816, 0.8522], ["O", 0.6647, 0.6533, 0.9159], ["Be", 0.6893, 0.9116, 0.8791], ["Be", 0.0157, 0.7172, 0.8538], ["O", 0.2608, 0.1136, 0.8211], ["Zr", 0.8511, 0.7209, 0.7406], ["O", 0.2604, 0.1011, 0.8987], ["Be", 0.6776, 0.17, 0.954], ["Zr", 0.1982, 0.666, 0.6682], ["Zr", 0.0451, 0.9851, 0.8754], ["Be", 0.5117, 0.1954, 0.7667], ["O", 0.2568, 0.5049, 0.6929], ["O", 0.1547, 0.6193, 0.9139], ["O", 0.6391, 0.1558, 0.92], ["Zr", 0.7678, 0.2664, 0.8836], ["O", 0.5197, 0.0386, 0.9651], ["O", 0.479, 0.4818, 0.6474], ["O", 0.1273, 0.3236, 0.9627], ["O", 0.2848, 0.7644, 0.7088], ["O", 0.9287, 0.579, 0.7561], ["Zr", 0.8356, 0.8578, 0.9331], ["Be", 0.5616, 0.9886, 0.9036], ["Zr", 0.4539, 0.5708, 0.8545], ["O", 0.9826, 0.8317, 0.7045], ["O", 0.9718, 0.9894, 0.9634], ["Zr", 0.841, 0.5046, 0.6748], ["O", 0.1784, 0.9008, 0.7717], ["O", 0.9632, 0.3813, 0.8591], ["Zr", 0.464, 0.2804, 0.8246], ["O", 0.3207, 0.1498, 0.9642], ["O", 0.6718, 0.051, 0.8741], ["O", 0.0289, 0.6227, 0.8299], ["O", 0.0109, 0.516, 0.6447], ["O", 0.1693, 0.793, 0.9605], ["Be", 0.8425, 0.0057, 0.6599], ["O", 0.3234, 0.6562, 0.9625], ["Be", 0.6334, 0.3789, 0.7151], ["O", 0.9635, 0.9729, 0.8315], ["O", 0.9527, 0.3919, 0.7988], ["O", 0.3499, 0.6737, 0.6437], ["Be", 0.159, 0.626, 0.9507]]}, "definitions": "The barrier for holes is the channel's valence edge less the insulator's, and that for electrons is the insulator's conduction edge less the channel's. By our own rule, the glass's valence edge passes over one filled level for every 20 anions, which in oxides usually puts it 0.2 to 0.7 eV under the highest, and with nitrogen can put it further. Its conduction edge passes over up to as many empty levels that are spread over fewer than ten atoms.", "run_times": ["r²SCAN and HSE06 on the channel's crystal (8 atoms): 8 s on 16 vCPUs (Intel Xeon).", "melt, quench and vibrations of the glass with PET-MAD, 6 runs (112 atoms): 928 to 2,908 s each on 4 vCPUs (AMD EPYC, Intel Xeon).", "r²SCAN relaxation of the glass in the DFT code, 6 runs (112 atoms): 123 to 518 s each on 16 vCPUs (AMD EPYC, Intel Xeon).", "levels of the glass in the DFT code, once with HSE06 and twice with dielectric-dependent PBE0, 6 runs (112 atoms): 286 to 449 s each on 16 vCPUs (AMD EPYC, Intel Xeon).", "melt and quench of the insulator on the channel with PET-MAD, 10 runs (284 atoms): 678 to 1,928 s each on 16 vCPUs (Intel Xeon).", "r²SCAN relaxation of the stack in the DFT code, 10 runs (380 atoms): 166 to 550 s each on 16 vCPUs (AMD EPYC, Intel Xeon)."]}